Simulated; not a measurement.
{"material": "amorphous SiO₂/largely crystalline HfO₂ with an oxide layer of 50% Eu and 50% Lu, at 10.9×10¹⁴ cations/cm²", "family": "thinner and thicker dipole layers between amorphous silica and largely crystalline hafnia", "design": {"dopant": "Eu", "codopant": "Lu", "share": 50, "cations": 12}, "added_cations_1e14_per_cm2": {"Eu": 5.44, "Lu": 5.44}, "method": "Learned potentials made this structure. NEP89 quenched the two films, and PET-MAD relaxed them, and then, with every mass set to 25 u, melted the middle of the stack at 5000 K, held it at 3200 K for 4.5 ps, cooled it to 1400 K in 9 ps and then to 100 K, and relaxed it. r²SCAN in VASP at 420 eV (PAW, Γ point, dipole correction) then relaxed it for up to 12 steps, towards 0.12 eV/Å. Atoms tagged 0 stayed where the potentials put them, and those tagged 2 moved as one body. A threshold shift is the vacuum step of a blank, which is the same stack with a layer of HfO₂, less this stack's. The learned potential is poor for open 4f shells, so it melted Y in place of Eu, and only the DFT relaxation tells the two apart. There Eu is trivalent, with its 4f electrons held in the core, so their levels are left out of the gap. Our DFT code has no PAW file of Eu, Gd or Yb with 4f in the core, so VASP calculated these cells. The undoped ones are our DFT code's. The blank's layer has as many cations as this one. What HSE06 adds to the blank is taken from a blank with eight. No cell was tested for whether bonds still join the silica to the hafnia.", "check_against_measurements": "At this dose the method failed its check. With La, Al and Y, mean shifts from the blank were 0.37 V off, where predicting no shift gives 0.29, though the three came out in the measured order. From the stack with no layer, which wasn't the check's zero, they were 0.20 V off. The measured values were interpolated or scaled from other doses, and the other elements and quantities are unchecked at this one. No measured shift was compared for Eu. No measured shift was compared for Lu.", "limits": "There is no silicon channel, gate metal or fixed charge, and the layer was put at the interface by hand. The potentials have no explicit long-range electrostatics. PET-MAD's energies favour large dipoles more than r²SCAN's do, so it probably exaggerates differences between layers. The slab's free faces can set its gap. The melt's height is fixed by an assumed volume for each oxide, which the added thickness mostly repeats.", "note": "This is one small glass. Its step scatters from glass to glass by 0.6 to 1.2 V, depending on the layer, so only the mean of many is a prediction. A state's shares are of its weight inside VASP's PAW spheres, and another division would give other shares.", "zero_of_the_shifts": "The blank only adds HfO₂ to HfO₂, which should shift nothing, yet its vacuum step lies 0.41 ± 0.05 V from that of the stack with no layer, for an unknown cause. So the zero of these shifts is unsure by about that much, and those from the blank were mostly more negative than the measured ones.", "threshold_shift_of_all_cells_V": {"mean": -0.545, "standard_error": 0.083, "cells": 128, "mean_from_the_stack_with_no_layer": -0.135}, "r2SCAN": {"vacuum_step_hafnia_less_silica_eV": -3.063, "slab_gap_eV": 2.823, "highest_filled_state_shares": {"O": 0.92, "Si": 0.01, "Hf": 0.0, "Eu": 0.06, "Lu": 0.01}, "lowest_empty_state_shares": {"O": 0.15, "Si": 0.0, "Hf": 0.85, "Eu": 0.0, "Lu": 0.0}, "threshold_shift_V": 1.314, "largest_force_left_eV_per_angstrom": 0.111, "dopants": {"Eu": {"effective_coordination_number": 5.43, "oxygen_bond_angstrom": 2.304, "share_of_its_oxygens_on_Si": 0.52, "share_of_its_oxygens_on_Hf": 0.32}, "Lu": {"effective_coordination_number": 4.8, "oxygen_bond_angstrom": 2.165, "share_of_its_oxygens_on_Si": 0.46, "share_of_its_oxygens_on_Hf": 0.42}}, "Si_O_Si_bridges": 38, "oxygens_on_one_Si": 20, "O_O_bonds": 0}, "structure_from_the_learned_potentials": {"cell_angstrom": [10.5, 10.5, 31.0], "elements": "O Si O O O Si Si Si Si O O Si O O O O Si O O O O O O Si O Si O O O O O Si O O O O Si O O Si O O Si O Si Si O O O Si Si Si Si O Si Si O Si O O O Si Si O O O O O O O O O O Hf O O O Hf Hf Hf O O O Hf O O O O Hf Hf Hf Hf O Hf Hf O O O O O Hf Hf O O O Hf Hf Hf O O O O O O O Hf O O O O O O O Hf O O Hf Hf Hf O O Hf O O O O Hf O O O O O O Hf Eu O O Eu O O Lu Eu Lu O O O O Lu O Lu O Lu O O O O Eu Lu O O O O Eu Eu", "tags": "100111011111110000011000110101110111101010111000010100011101000001110001222211122121211111112122112221212221222211121112211212122111221122112212111111111111111111111111111111", "positions_angstrom": [[9.219, 2.663, 17.943], [4.524, 10.298, 6.045], [1.972, 4.996, 6.591], [3.196, 10.446, 9.974], [1.365, 3.283, 10.299], [3.049, 1.724, 14.404], [3.104, 3.962, 7.161], [9.807, 5.9, 11.977], [5.992, 9.659, 11.322], [0.766, 8.425, 10.711], [9.702, 6.435, 10.481], [0.998, 8.308, 12.323], [1.608, 2.433, 14.738], [9.378, 2.59, 15.431], [4.598, 0.019, 7.683], [3.506, 0.895, 5.382], [0.924, 6.164, 7.056], [7.426, 4.479, 6.438], [9.435, 8.549, 8.755], [10.459, 7.35, 16.161], [8.999, 9.795, 15.428], [1.912, 10.171, 6.987], [0.801, 6.593, 8.625], [9.848, 1.529, 6.389], [8.34, 6.381, 12.612], [7.009, 6.822, 11.6], [3.828, 8.836, 5.821], [8.662, 0.781, 12.776], [4.62, 3.964, 6.494], [6.95, 3.9, 11.055], [6.672, 0.644, 11.201], [10.436, 7.569, 9.587], [3.237, 8.404, 8.339], [3.908, 2.814, 10.413], [7.066, 8.462, 11.721], [4.139, 8.14, 14.684], [0.067, 2.956, 11.337], [7.57, 10.186, 7.638], [4.87, 9.692, 12.534], [2.565, 8.672, 6.865], [0.163, 9.285, 13.291], [9.697, 3.078, 6.796], [8.317, 1.022, 11.251], [5.733, 6.26, 12.378], [3.667, 9.212, 13.539], [2.15, 1.126, 6.265], [9.974, 0.565, 7.702], [9.91, 5.659, 6.672], [6.497, 2.114, 7.025], [2.907, 4.076, 10.132], [7.138, 0.727, 6.455], [8.24, 2.74, 16.588], [8.919, 4.444, 7.144], [8.658, 4.427, 8.762], [4.135, 9.626, 8.968], [7.268, 4.646, 9.679], [5.406, 9.161, 9.888], [0.077, 6.284, 17.442], [6.092, 4.233, 8.64], [2.571, 8.45, 12.614], [2.488, 2.455, 7.161], [8.942, 10.105, 8.52], [6.124, 3.7, 7.097], [1.508, 7.546, 6.382], [8.492, 1.073, 5.61], [7.146, 6.26, 10.094], [8.807, 0.028, 10.057], [0.356, 6.832, 12.826], [3.309, 4.565, 8.626], [6.03, 0.002, 5.509], [0.724, 1.404, 5.532], [3.893, 1.98, 15.764], [3.66, 2.793, 23.8], [5.41, 3.909, 24.082], [0.163, 5.32, 23.6], [5.404, 5.28, 25.55], [1.929, 2.361, 18.083], [6.982, 0.282, 21.52], [7.167, 5.578, 21.46], [7.163, 1.326, 25.191], [7.161, 0.07, 23.609], [10.166, 1.73, 20.57], [1.909, 0.03, 25.563], [5.527, 3.006, 20.113], [7.158, 8.044, 23.792], [5.378, 6.679, 21.662], [9.106, 6.814, 21.401], [4.892, 9.991, 16.671], [2.118, 8.15, 19.705], [3.631, 0.103, 21.556], [0.155, 5.538, 21.537], [0.683, 2.769, 16.552], [3.648, 5.32, 23.6], [8.93, 3.15, 19.912], [8.914, 3.908, 24.084], [8.907, 5.283, 25.551], [3.804, 9.539, 19.883], [5.543, 4.178, 21.931], [8.916, 0.031, 25.561], [5.411, 0.031, 25.564], [5.408, 9.161, 24.091], [3.611, 5.564, 21.408], [3.657, 0.069, 23.607], [7.406, 1.891, 20.429], [0.163, 2.793, 23.802], [3.654, 6.571, 25.185], [1.911, 3.911, 24.088], [0.314, 0.069, 21.428], [0.162, 0.071, 23.603], [0.156, 8.045, 23.795], [5.414, 2.473, 25.611], [1.903, 7.724, 25.615], [8.83, 4.192, 21.886], [3.775, 6.933, 19.714], [7.08, 1.623, 16.493], [3.662, 1.324, 25.191], [7.1, 4.366, 19.733], [5.784, 8.035, 18.108], [5.403, 9.402, 21.989], [1.913, 2.473, 25.618], [5.408, 7.721, 25.613], [1.886, 4.238, 21.992], [5.141, 1.412, 21.335], [7.155, 6.574, 25.18], [1.775, 6.699, 21.224], [7.153, 5.319, 23.596], [5.416, 8.113, 20.145], [8.908, 9.161, 24.087], [0.162, 1.322, 25.191], [0.084, 4.385, 19.911], [0.662, 0.73, 16.358], [8.728, 8.32, 19.898], [7.164, 2.794, 23.797], [8.904, 7.723, 25.612], [7.014, 9.511, 20.041], [8.676, 9.259, 18.135], [1.906, 9.161, 24.088], [3.656, 8.044, 23.801], [1.955, 9.327, 21.93], [3.724, 4.077, 20.082], [1.907, 5.281, 25.562], [8.912, 2.474, 25.618], [8.896, 9.724, 21.783], [0.156, 6.575, 25.185], [7.062, 6.226, 17.638], [2.385, 9.205, 17.808], [3.219, 5.085, 11.31], [5.595, 6.372, 14.563], [5.059, 5.741, 16.65], [4.931, 2.295, 18.372], [5.367, 3.5, 16.284], [5.025, 3.984, 12.124], [1.781, 3.055, 20.063], [10.182, 4.357, 12.109], [9.164, 2.376, 10.748], [0.242, 9.182, 19.883], [0.39, 4.793, 16.915], [4.049, 8.107, 16.914], [5.379, 4.237, 14.313], [10.206, 0.823, 14.154], [3.706, 2.213, 13.021], [2.683, 1.408, 11.27], [2.092, 1.258, 21.131], [1.247, 6.924, 18.39], [7.435, 4.165, 16.679], [2.906, 0.056, 14.15], [9.176, 7.906, 14.472], [3.531, 0.827, 17.554], [9.211, 6.543, 18.339], [7.275, 7.425, 15.613], [7.14, 6.96, 19.9], [0.736, 1.787, 12.241], [7.1, 9.846, 16.701], [0.137, 9.405, 17.192]]}, "structure_after_r2SCAN": {"cell_angstrom": [10.5, 10.5, 31.0], "elements": "O Si O O O Si Si Si Si O O Si O O O O Si O O O O O O Si O Si O O O O O Si O O O O Si O O Si O O Si O Si Si O O O Si Si Si Si O Si Si O Si O O O Si Si O O O O O O O O O O Hf O O O Hf Hf Hf O O O Hf O O O O Hf Hf Hf Hf O Hf Hf O O O O O Hf Hf O O O Hf Hf Hf O O O O O O O Hf O O O O O O O Hf O O Hf Hf Hf O O Hf O O O O Hf O O O O O O Hf Eu O O Eu O O Lu Eu Lu O O O O Lu O Lu O Lu O O O O Eu Lu O O O O Eu Eu", "tags": "100111011111110000011000110101110111101010111000010100011101000001110001222211122121211111112122112221212221222211121112211212122111221122112212111111111111111111111111111111", "positions_angstrom": [[9.462, 2.807, 17.797], [4.524, 10.298, 6.045], [1.972, 4.996, 6.591], [3.197, 10.429, 9.989], [1.367, 3.296, 10.265], [3.327, 1.724, 14.349], [3.104, 3.962, 7.161], [9.843, 5.924, 11.946], [6.06, 9.671, 11.292], [0.85, 8.433, 10.649], [9.706, 6.48, 10.469], [1.126, 8.334, 12.242], [1.984, 2.596, 14.69], [9.663, 2.731, 15.27], [4.598, 0.019, 7.683], [3.506, 0.895, 5.382], [0.924, 6.164, 7.056], [7.426, 4.479, 6.438], [9.435, 8.549, 8.755], [10.704, 7.402, 16.035], [9.246, 9.896, 15.34], [1.912, 10.171, 6.987], [0.801, 6.593, 8.625], [9.848, 1.529, 6.389], [8.363, 6.382, 12.577], [7.061, 6.851, 11.514], [3.828, 8.836, 5.821], [8.736, 0.743, 12.777], [4.62, 3.964, 6.494], [7.067, 3.944, 11.04], [6.723, 0.664, 11.21], [10.457, 7.59, 9.562], [3.237, 8.404, 8.339], [3.9, 2.794, 10.35], [7.161, 8.485, 11.654], [4.227, 8.144, 14.682], [0.116, 2.985, 11.333], [7.57, 10.186, 7.638], [4.995, 9.665, 12.551], [2.565, 8.672, 6.865], [0.349, 9.381, 13.186], [9.697, 3.078, 6.796], [8.367, 1.018, 11.257], [5.758, 6.306, 12.262], [3.772, 9.208, 13.521], [2.15, 1.126, 6.265], [9.974, 0.565, 7.702], [9.91, 5.659, 6.672], [6.497, 2.114, 7.025], [2.903, 4.07, 10.113], [7.138, 0.727, 6.455], [8.516, 2.877, 16.415], [8.919, 4.444, 7.144], [8.658, 4.427, 8.762], [4.135, 9.626, 8.968], [7.287, 4.674, 9.643], [5.425, 9.184, 9.88], [0.428, 6.391, 17.344], [6.092, 4.233, 8.64], [2.693, 8.431, 12.583], [2.488, 2.455, 7.161], [8.942, 10.105, 8.52], [6.124, 3.7, 7.097], [1.508, 7.546, 6.382], [8.492, 1.073, 5.61], [7.174, 6.296, 10.007], [8.842, 0.032, 10.058], [0.41, 6.888, 12.76], [3.309, 4.565, 8.626], [6.03, 0.002, 5.509], [0.724, 1.404, 5.532], [4.249, 1.971, 15.66], [3.991, 3.004, 23.598], [5.741, 4.121, 23.88], [0.494, 5.531, 23.398], [5.734, 5.492, 25.349], [2.241, 2.46, 17.907], [7.301, 0.445, 21.33], [7.496, 5.732, 21.285], [7.494, 1.538, 24.989], [7.492, 0.281, 23.407], [10.485, 1.878, 20.396], [2.24, 0.242, 25.361], [5.866, 3.156, 19.959], [7.489, 8.255, 23.59], [5.698, 6.817, 21.493], [9.432, 6.951, 21.274], [5.09, 10.024, 16.557], [2.437, 8.318, 19.557], [3.961, 0.279, 21.365], [0.478, 5.681, 21.341], [0.978, 2.882, 16.39], [3.98, 5.532, 23.398], [9.26, 3.296, 19.739], [9.245, 4.12, 23.882], [9.238, 5.494, 25.35], [4.144, 9.688, 19.728], [5.883, 4.332, 21.76], [9.247, 0.242, 25.359], [5.742, 0.242, 25.362], [5.739, 9.372, 23.89], [3.924, 5.736, 21.216], [3.988, 0.28, 23.406], [7.737, 2.069, 20.296], [0.494, 3.005, 23.6], [3.985, 6.783, 24.983], [2.242, 4.122, 23.886], [0.64, 0.236, 21.235], [0.493, 0.282, 23.402], [0.488, 8.256, 23.593], [5.745, 2.685, 25.409], [2.234, 7.935, 25.413], [9.163, 4.351, 21.711], [4.082, 7.107, 19.59], [7.343, 1.772, 16.349], [3.993, 1.535, 24.989], [7.434, 4.524, 19.561], [6.051, 8.152, 18.009], [5.724, 9.576, 21.822], [2.244, 2.684, 25.416], [5.739, 7.932, 25.411], [2.218, 4.4, 21.802], [5.474, 1.571, 21.171], [7.486, 6.785, 24.978], [2.074, 6.854, 21.053], [7.484, 5.531, 23.394], [5.743, 8.269, 20.002], [9.24, 9.373, 23.886], [0.494, 1.533, 24.99], [0.428, 4.5, 19.743], [0.862, 0.875, 16.193], [9.052, 8.46, 19.775], [7.496, 3.006, 23.596], [9.235, 7.934, 25.41], [7.323, 9.673, 19.88], [8.956, 9.32, 18.022], [2.237, 9.373, 23.886], [3.987, 8.255, 23.599], [2.291, 9.517, 21.759], [4.066, 4.237, 19.922], [2.238, 5.493, 25.36], [9.243, 2.685, 25.416], [9.224, 9.898, 21.622], [0.487, 6.786, 24.983], [7.378, 6.326, 17.537], [2.692, 9.377, 17.72], [3.216, 5.059, 11.306], [5.787, 6.426, 14.47], [5.315, 5.77, 16.621], [5.225, 2.348, 18.294], [5.636, 3.563, 16.192], [5.096, 3.972, 12.056], [2.138, 3.214, 19.843], [10.244, 4.392, 12.099], [9.22, 2.372, 10.785], [0.56, 9.318, 19.74], [0.72, 4.891, 16.839], [4.29, 8.15, 16.865], [5.521, 4.262, 14.268], [10.332, 0.867, 14.056], [3.916, 2.108, 12.912], [2.725, 1.41, 11.242], [2.426, 1.395, 20.862], [1.664, 7.071, 18.195], [7.709, 4.297, 16.468], [3.051, 0.061, 14.161], [9.344, 7.972, 14.355], [3.824, 0.894, 17.452], [9.62, 6.684, 18.323], [7.459, 7.57, 15.554], [7.473, 7.134, 19.792], [0.814, 1.849, 12.271], [7.324, 9.949, 16.598], [0.432, 9.495, 17.048]]}, "run_times": ["melt and quench of 2 cells with the learned potential PET-MAD, 64 runs (174 atoms): 2,977 to 5,186 s each on 4 vCPUs (AMD EPYC, Intel Xeon).", "r²SCAN relaxation in VASP, 128 runs (174 atoms): 2,202 to 7,858 s each on 16 vCPUs (AMD EPYC, Intel Xeon).", "HSE06 single point in VASP, 4 runs (174 atoms): 1,638 to 2,605 s each on 16 vCPUs (AMD EPYC, Intel Xeon)."]}